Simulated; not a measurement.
{"formula": "Ba2Mg16Ag", "space_group": "R3m", "property": "plasma frequency and Fermi velocity", "method": {"name": "r²SCAN", "program": "The DFT code and BoltzTraP2 26.3.1", "known_error": "In our tests on 28 metals, its plasma frequencies missed the measured ones by 13% in the median and were mostly too high, most of all in the magnets Fe and FeSn, at 1.7 and 2.6 times the measured."}, "notes": ["BoltzTraP2 interpolated the bands from 15950 irreducible k-points. The sums over the Fermi surface are at 300 K, without spin–orbit coupling. The plasma frequency is Drude's, unscreened. All electrons are taken to have one mean free path λ, which isn't calculated. Correlations that make electrons heavier are left out."], "structure": {"cell": {"a": 10.557, "c": 15.419}, "sites": [["Ba", "3a", 0, 0, 0], ["Ba", "3a", 0, 0, 0.3252], ["Mg", "3a", 0, 0, 0.5766], ["Mg", "9b", 0.1639, 0.8361, 0.8415], ["Mg", "9b", 0.168, 0.832, 0.15], ["Mg", "9b", 0.1702, 0.8298, 0.496], ["Mg", "18c", 0.0002, 0.2909, 0.6631], ["Ag", "3a", 0, 0, 0.7635]], "relaxed_in": "r²SCAN", "starting_structure": "a calculated one from the Alexandria database"}, "values": {"plasma_frequency_eV": 3.33, "rms_fermi_velocity_1e5_m_per_s": 4.69, "resistivity_times_mean_free_path_1e-16_ohm_m2": 22.5, "lowest_plasma_frequency_eV": 2.93, "highest_plasma_frequency_eV": 4.02, "resistivity_times_mean_free_path_along_best_axis_1e-16_ohm_m2": 16.3, "resistivity_times_mean_free_path_along_worst_axis_1e-16_ohm_m2": 27.7}, "ground_state": {"method": "r²SCAN", "program": "dft", "energy_above_hull_meV_per_atom": 28, "magnetic_order": "none"}, "notes_on_the_results": {"notes": ["The plasma frequency is 2.93 eV in the ab plane and 4.02 along c, with a root mean square of 3.33. On their own k-mesh, these sums have 0.50 states per eV and atom at the Fermi level.", "The resistivity times λ is 27.7 × 10⁻¹⁶ Ω m² in the ab plane and 16.3 along c, with a harmonic mean of 22.5."]}, "run_times": {"this_property": ["r²SCAN single point with band energies, 30 runs (19 atoms, 108 k-points): from 16 s (bands at 26 k-points) to 3.7 min (bands at 1,450 k-points) on 16 vCPUs (AMD EPYC), summing to 72 min.", "BoltzTraP2, band interpolation and Boltzmann transport, 6 runs (19 atoms): from 2 s (8 bands, 26 irreducible k-points) to 91 s (9 bands, 2,891 irreducible k-points) on 4 vCPUs (AMD EPYC), summing to 2.0 min.", "BoltzTraP2, band interpolation and Boltzmann transport, 2 runs (19 atoms, 9 bands): 3.7 min (7,391 irreducible k-points) and 17 min (15,950 irreducible k-points) on 32 vCPUs (AMD EPYC).", "Together these used 31 vCPU-hours."]}}